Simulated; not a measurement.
{"material": "Ruddlesden–Popper Sr₂TiO₄ with 1 Zr for Ti in 4 formula units, stress-free", "wanted": "its permittivity, soft modes and gap, as a capacitor's dielectric", "series": ["Ruddlesden–Popper Sr₂TiO₄ with n times 1 Zr for Ti, in the lowest arrangement found, stress-free: the share changes", "Ruddlesden–Popper Sr₂TiO₄ with 1 M for Ti in 4 formula units, stress-free: M changes"], "method": "Plane-wave PAW DFT in VASP 6.6.1 (a patched build, r10), at 0 K and without spin, in a neutral periodic cell, Sr₈Ti₃ZrO₁₆. It has a cutoff of 600 eV, mostly the GW potentials, a correction for Pulay stress, and 8 k-points, moved a quarter of a step off Γ. The learned potential PET-MAD searched for distortions from 34 shaken starts, and PBEsol relaxed its lowest minimum. Each functional relaxed the atoms and the lattice itself, and went on downhill wherever a vibration at Γ was unstable, alone or with a strain, whose stiffness was taken from the learned potential. So only distortions with this cell's period were tried. Force constants are by central differences: along all 81 directions in PBEsol, and along the soft and polar ones (24 in r²SCAN+rVV10 and 24 in the LDA) in the others, with PBEsol's between the rest. Optical permittivities and Born charges are by perturbation theory, which VASP doesn't have for meta-GGAs. So each permittivity that is labelled r²SCAN+rVV10 has that functional's structure and forces, but PBEsol's optical part and Born charges on that structure. For fields of 1 MV/cm, the atoms are relaxed at fixed strain under the field's forces on their zero-field Born charges, with the symmetry that the field leaves. Gaps are on a finer mesh through Γ. A hybrid's is for the r²SCAN+rVV10 structure, as PBEsol's gap there plus the hybrid's change from it on a coarse mesh. The dielectric-dependent hybrid is PBE0 with its share of exact exchange set to 1 over PBEsol's mean optical permittivity there.", "definitions": "Permittivities are relative and at fixed strain, for one domain with classical ions at 0 K, and have no part from moving walls, hopping defects or carriers. a, b and c are the conventional axes of the ideal Ruddlesden–Popper structure, as this cell deforms them. Where it shears them, values along a, b and c are along the three perpendicular directions that lie nearest to them. A mean is a third of the trace. A numerical range is for every force constant being 0.1 eV/Å² stiffer or softer, and a permittivity is given as over a value where a direction that carries a dipole is too flat to resolve. The permittivity between two fields is the change in electric displacement over the change in field, each applied to the relaxed cell. An axis's soft mode is the lowest transverse vibration that gives at least a tenth of the ions' permittivity along it, or else the one that gives most. Where several give about a tenth, a slight change in the forces can change which that is. A negative frequency is an imaginary one. A polar distortion is one that allows a polarisation which the ions on their ideal sites wouldn't, and may be only a dopant's off-centring. Shifts are from the nearest ideal sites, less the anions' mean shift. Their polarisation has no part from the electrons, and includes that of the atoms that move around a dopant or vacancy, which isn't ferroelectricity. Space groups hold within 0.012 Å, and coordinations are Hoppe's effective ones. A cell's framework is the bonds of the cations on Ti's sites, up to 1.3 times each one's mean length. The cell counts as its phase while it keeps most of the ideal framework's bonds, gains few others, and keeps roughly its shape, so it may be tilted, distorted, or rebuilt around a dopant.", "known_errors": ["Against measurements, where the first method is judged by marks that were set beforehand. In these checks alone, a cell with any polar distortion counts as having a 1/ε of 0, since none of the measured crystals is ferroelectric.", "1/ε of titanates and KTaO₃ at room temperature, in r²SCAN+rVV10, PBEsol and the LDA: 5 values are off by a mean 46%, 61% and 32%, or with signs −43%, −61% and −12% (mark 20%). That misses. Scored again afterwards, with each polar cell's own permittivity: 5 values are off by a mean 36%, 42% and 32%, or with signs −33%, −41% and −12%.", "1/ε of rutile, titanates and BaZrO₃ under 50 K, in r²SCAN+rVV10, PBEsol and the LDA: 6 values are off by a mean 32%, 49% and 31%, or with signs −27%, −49% and −2.7% (mark 20%). That misses.", "1/ε between undoped oxides or their axes, in r²SCAN+rVV10, PBEsol and the LDA: 20 changes are off by 23%, 24% and 26% of their mean size (mark 50%); the sign is right in 20, 20 and 20 of 20 (mark 80%). That passes. Scored again afterwards, with each polar cell's own permittivity: 20 changes are off by 24%, 26% and 26% of their mean size; the sign is right in 20, 19 and 20 of 20.", "1/ε with doping or alloying, in rutile, perovskites and MgO, where Al in rutile has only a sign, in r²SCAN+rVV10, PBEsol and the LDA: 7 changes are off by 132%, 122% and 136% of their mean size (mark 50%); the sign is right in 8, 5 and 7 of 10 (mark 80%). That misses. Scored again afterwards, with each polar cell's own permittivity: 7 changes are off by 62%, 72% and 63% of their mean size; the sign is right in 8, 6 and 7 of 10.", "Whether a crystal, alloy or strained film is ferroelectric when cold, in r²SCAN+rVV10, PBEsol and the LDA: it's right in 17, 15 and 17 of 19 (mark 80%). That passes.", "SrTiO₃'s permittivity between ±1 MV/cm at room temperature, from a fit that is probably extrapolated, and which of two directions in rutile a field lowers more, in r²SCAN+rVV10, PBEsol and the LDA: 1 value is off by 39%, 54% and 17%, or with signs 39%, 54% and 17% (mark 30%); the sign is right in 1, 1 and 1 of 1 (mark 100%). That misses.", "Undoped oxides' soft modes at room temperature, in r²SCAN+rVV10, PBEsol and the LDA: 11 values are off by a mean 17%, 27% and 15%, or with signs −14%, −27% and −9% (mark 15%). That misses.", "Undoped oxides' lattice constants at room temperature, in r²SCAN+rVV10, PBEsol and the LDA: 12 values are off by a mean 0.2%, 0.3% and 1.2%, or with signs −0.2%, −0.3% and −1.2% (mark 0.5%). That passes.", "Undoped oxides' optical permittivity, which for the first method is PBEsol's on its structure, in r²SCAN+rVV10, PBEsol and the LDA: 7 values are off by a mean 15%, 16% and 15%, or with signs 15%, 16% and 15% (mark 10%). That misses.", "Undoped oxides' gaps, mostly optical ones, in HSE06, the dielectric-dependent hybrid, r²SCAN+rVV10, PBEsol and the LDA: 18 values are off by a mean 8%, 6%, 29%, 42% and 40%, or with signs −2.6%, 3.0%, −29%, −42% and −40% (mark 10%); 11 changes are off by 38%, 20%, 38%, 48% and 43% of their mean size (mark 50%); the sign is right in 10, 11, 10, 9 and 10 of 11 (mark 80%). That passes.", "A ferroelectric cell's permittivity is that of one frozen domain. So a dopant or strain that makes it more polar can lower it here, and yet raise it at room temperature, by bringing the Curie point nearer. No such permittivity has a check against measurements.", "A finer k-mesh moved a soft mode's force constant by up to 0.1 eV/Å² in rutile, anatase and SrTiO₃, which is about 3% of a permittivity of 100, and 30% of one of 1,000. Equivalent axes can differ by as much. Four cases were repeated whole on finer meshes, which moved their gaps by under 1%.", "In the first 63 repeats in Quantum ESPRESSO, with other potentials, PBEsol's 1/ε differed by a median 3%. Soft crystals differed more: KTaO₃'s permittivity was about 330 here and 2,500 there, and BaO's 109 and 75.", "A doped cell is one arrangement, and not an average over them. So the arrangement, and the cell's shape, can decide the sign of a change, and of a trend with the share.", "The learned potential slightly favours polar forms. Of the first 135 cells that were searched again from another seed, two ended lower, by 1 and 4 meV per formula unit. "], "static_permittivity_along_a_b_c": {"r²SCAN+rVV10": [87.9, 87.9, 18.6], "PBEsol": [132, 132, 19.6], "LDA": [82.1, 82.1, 18.3]}, "mean_static_permittivity": {"r²SCAN+rVV10": 64.8, "PBEsol": 94.5, "LDA": 60.8}, "optical_permittivity_along_a_b_c": {"PBEsol on the r²SCAN+rVV10 structure": [4.88, 4.88, 4.68], "PBEsol": [4.87, 4.87, 4.69], "LDA": [4.88, 4.88, 4.7]}, "along b (the most polarisable axis in PBEsol)": {"static_permittivity's_numerical_range": {"r²SCAN+rVV10": [82.1, 94.7], "PBEsol": [117, 152], "LDA": [76.6, 88.6]}, "permittivity_between_fields_of_±1_MV_per_cm": {"r²SCAN+rVV10": 73.8, "PBEsol": 91.3, "LDA": 73.7}, "polarisation_gained_in_each_field_uC_per_cm2": {"r²SCAN+rVV10": [6.45, 6.45], "PBEsol": [7.99, 7.99], "LDA": [6.44, 6.44]}, "energy_stored_in_each_field_J_per_cm3": {"r²SCAN+rVV10": [2.98, 2.98], "PBEsol": [3.41, 3.41], "LDA": [3.07, 3.07]}}, "soft_mode_along_a_b_c_per_cm": {"r²SCAN+rVV10": [112, 112, 219], "PBEsol": [61, 61, 213], "LDA": [110, 110, 224]}, "its_share_of_the_ions'_permittivity": {"r²SCAN+rVV10": [0.64, 0.64, 0.25], "PBEsol": [0.27, 0.27, 0.27], "LDA": [0.59, 0.59, 0.22]}, "the_cell's_lowest_and_highest_optical_vibration_per_cm": {"PBEsol": [42, 834]}, "gap_eV": {"r²SCAN+rVV10": 2.43, "PBEsol": 2.01, "LDA": 2.02, "HSE06": 3.55, "dielectric-dependent hybrid": 3.91}, "dielectric-dependent_hybrid's_share_of_exact_exchange": 0.208, "space_group": {"r²SCAN+rVV10": "P4/m", "PBEsol": "P4/m", "LDA": "P4/m"}, "a_b_c_A": {"r²SCAN+rVV10": [3.916, 3.916, 12.703], "PBEsol": [3.91, 3.91, 12.654], "LDA": [3.869, 3.869, 12.554]}, "angles_deg": {"r²SCAN+rVV10": [90.0, 90.0, 90.0], "PBEsol": [90.0, 90.0, 90.0], "LDA": [90.0, 90.0, 90.0]}, "volume_per_formula_unit_A3": {"r²SCAN+rVV10": 97.38, "PBEsol": 96.72, "LDA": 93.96}, "mean_polar_shift_of_Ti_along_a_b_c_A": {"r²SCAN+rVV10": [0.0, 0.0, 0.0], "PBEsol": [0.0, 0.0, 0.0], "LDA": [0.0, 0.0, 0.0]}, "mean_angle_at_the_anions_that_join_octahedra_deg": {"r²SCAN+rVV10": 171.3, "PBEsol": 170.7, "LDA": 170.0}, "what_explains_them_in_r²SCAN+rVV10": {"by_element": {"Sr": {"mean_bond_A": 2.665, "shortest_bond_A": 2.441, "coordination": 8.2, "largest_shift_A": 0.12, "mean_PBEsol_born_charge_along_a_b_c_e": [2.37, 2.37, 2.74]}, "Zr": {"mean_bond_A": 2.063, "shortest_bond_A": 2.041, "coordination": 5.9, "largest_shift_A": 0.0, "mean_PBEsol_born_charge_along_a_b_c_e": [6.43, 6.43, 4.94]}, "Ti": {"mean_bond_A": 1.957, "shortest_bond_A": 1.919, "coordination": 6.0, "largest_shift_A": 0.0, "mean_PBEsol_born_charge_along_a_b_c_e": [6.78, 6.78, 5.16]}, "O": {"largest_shift_A": 0.3, "mean_PBEsol_born_charge_along_a_b_c_e": [-2.86, -2.86, -2.64]}}, "framework's_bonds": {"ideal": 24, "lost": 0, "new": 0}, "valence_edge": {"over_the_mean_potential_at_the_oxygen_cores_eV": 121.74, "elements'_shares": {"O": 0.97}}, "conduction_edge": {"over_the_mean_potential_at_the_oxygen_cores_eV": 124.17, "elements'_shares": {"Ti": 0.95}}}, "changes": {"from": "Ruddlesden–Popper Sr₂TiO₄, stress-free", "1000 over the mean static permittivity": {"r²SCAN+rVV10": -3.4, "PBEsol": -4.8, "LDA": -3.1, "methods_agree_on_the_sign": "yes"}, "the permittivity between fields of ±1 MV/cm along the most polarisable axis": {"r²SCAN+rVV10": 6.4, "PBEsol": 9.2, "LDA": 7.9, "methods_agree_on_the_sign": "yes"}, "the gap, in eV": {"r²SCAN+rVV10": 0.0, "PBEsol": 0.01, "LDA": 0.03, "HSE06": 0.0, "dielectric-dependent hybrid": 0.09, "methods_agree_on_the_sign": "too close to tell"}}, "r²SCAN+rVV10_structure": {"cell_A": [[3.916, 3.916, 0.0], [3.916, -3.916, 0.0], [0.0, 0.0, -12.703]], "fractional_positions": {"Sr": "0.0000 0.5000 0.1412; 0.0000 0.5000 0.8588; 0.5000 0.0000 0.1436; 0.5000 0.0000 0.8564; 0.0000 0.0000 0.6518; 0.0000 0.0000 0.3482; 0.5000 0.5000 0.6518; 0.5000 0.5000 0.3482", "Zr": "0.0000 0.5000 0.5000", "Ti": "0.5000 0.0000 0.5000; 0.0000 0.0000 0.0000; 0.5000 0.5000 0.0000", "O": "0.0000 0.5000 0.6666; 0.0000 0.5000 0.3334; 0.2200 0.2042 0.5000; 0.0000 0.0000 0.1553; 0.0000 0.0000 0.8447; 0.5000 0.0000 0.6595; 0.5000 0.0000 0.3405; 0.2504 0.2497 0.0000; 0.2958 0.7200 0.5000; 0.2503 0.7504 0.0000; 0.7042 0.2800 0.5000; 0.7800 0.7958 0.5000; 0.5000 0.5000 0.1553; 0.5000 0.5000 0.8447; 0.7496 0.7503 0.0000; 0.7497 0.2496 0.0000"}}, "run_times": ["a search with the learned potential PET-MAD (28 atoms): 86 s on 16 vCPUs (AMD EPYC).", "PBEsol relaxation in VASP, 2 runs (28 atoms): 323 to 399 s each on 16 vCPUs (AMD EPYC).", "PBEsol forces on displaced atoms in VASP, 2 runs (28 atoms): 1,028 to 1,072 s each on 16 vCPUs (AMD EPYC).", "r²SCAN+rVV10 relaxation in VASP (28 atoms): 1,761 s on 16 vCPUs (AMD EPYC).", "PBEsol permittivity and Born charges by perturbation theory in VASP, 2 runs (28 atoms): 941 to 1,025 s each on 16 vCPUs (AMD EPYC).", "r²SCAN+rVV10 forces on displaced atoms in VASP, 4 runs (28 atoms): 699 to 1,088 s each on 16 vCPUs (AMD EPYC, Intel Xeon).", "r²SCAN+rVV10 relaxation under constant forces in VASP (28 atoms): 1,094 s on 16 vCPUs (AMD EPYC).", "r²SCAN+rVV10 levels on a fine mesh in VASP (28 atoms): 1,005 s on 16 vCPUs (Intel Xeon).", "PBEsol relaxation under constant forces in VASP (28 atoms): 367 s on 16 vCPUs (AMD EPYC).", "PBEsol levels on a fine mesh in VASP, 2 runs (28 atoms): 218 to 248 s each on 16 vCPUs (AMD EPYC, Intel Xeon).", "LDA relaxation in VASP (28 atoms): 237 s on 16 vCPUs (AMD EPYC).", "LDA forces on displaced atoms in VASP, 2 runs (28 atoms): 189 to 1,205 s each on 16 vCPUs (AMD EPYC).", "LDA permittivity and Born charges by perturbation theory in VASP (28 atoms): 882 s on 16 vCPUs (AMD EPYC).", "LDA relaxation under constant forces in VASP (28 atoms): 280 s on 16 vCPUs (AMD EPYC).", "LDA levels on a fine mesh in VASP (28 atoms): 246 s on 16 vCPUs (AMD EPYC).", "HSE06 single point in VASP (28 atoms): 1,189 s on 32 vCPUs (AMD EPYC).", "dielectric-dependent hybrid single point in VASP (28 atoms): 885 s on 32 vCPUs (AMD EPYC)."]}